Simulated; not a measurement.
{"formula": "MoRu7", "space_group": "P-6m2", "property": "barrier to an atom's migration", "of": {"atom": "Ru", "mechanism": "vacancy", "path": "the easiest"}, "method": {"name": "r²SCAN in a supercell, on paths from nudged elastic bands in the learned potential PET-MAD", "program": "The DFT code, with UPET 0.3.1 and ASE 3.30 for the paths"}, "notes": ["The barrier is the least energy, above the lowest form of one isolated vacancy, at which the hops that were found join into an endless path. The energy to make the vacancy, its binding to other defects, and zero-point motion are left out.", "The supercell has 48 atoms and repeats every 8.6 Å, with the crystal's lattice held. The vacancy is neutral, since the crystal is a metal.", "The potential's own values and the size corrections come from structures that the learned potential PET-MAD relaxed and DFT didn't. The potential was trained on r²SCAN.", "Only hops between Ru's own sites were tried, though in an alloy a path through another element's may be lower.", "Each energy has its own size correction, for the strain between the defect and its periodic copies, which the potential finds in a cell of 288 atoms.", "The limiting hop is that of DFT's path, and needn't be the one that sets the potential's own barrier.", "An element's sites are numbered in the order in which the structure lists them.", "Fixed settings of the search for hops, unless a run says otherwise: BFGS relaxes the defect's forms to 0.015 eV/Å or for 150 steps, whichever comes first. A band starts with 5 to 9 images between its ends, and has springs of 1 eV/Å² and the improved tangent. FIRE moves it to 0.3 eV/Å or for 25 steps, and then, with its top image climbing and looser limits for the others, to 0.04 eV/Å or for 80 steps. A band that passes a resting place is split there. A top image that hasn't settled is then moved on its own, by BFGS. A hop is given up if its ends relax to other places, if over 0.12 eV/Å is left on its top image, or if an atom jumps over 2.2 Å between images. In a larger cell BFGS relaxes each form and saddle to 0.01 eV/Å or for 110 steps, with a saddle kept from moving along its band. Any band still running 120 minutes into the search is stopped, and so is any relaxation at 180 minutes.", "Fixed settings of DFT's correction of a hop: it takes up to 10 quasi-Newton steps, which start from the potential's force constants and move no atom over 0.2 Å. They end once the next is predicted to change the energy by under 0.02 eV, or 0.06 after the last that is allowed, and that change is added. A saddle whose first forces reach 0.15 eV/Å (rms) is also tested by a step off it, if any step is left."], "caution": "Some of these results are doubtful; see the notes after them.", "structure": {"cell": {"a": 5.436, "c": 4.293}, "sites": [["Mo", "1a", 0, 0, 0], ["Ru", "1d", "1/3", "2/3", 0.5], ["Ru", "3j", 0.497, 0.503, 0], ["Ru", "3k", 0.8311, 0.1689, 0.5]], "relaxed_in": "r²SCAN", "starting_structure": "an ordered model of a disordered alloy, made by putting other elements into a structure from the Materials Project or the Crystallography Open Database and relaxing it with the learned potential PET-OMat"}, "values": {"barrier_eV": 2.13, "path_crosses_the_crystal": "in the ab plane", "hops_calculated_in_DFT": [{"between": "Ru2 and Ru2", "length_Å": 2.67, "direction": "along a", "saddle_above_the_lowest_form_eV": 1.87}, {"between": "Ru3 and Ru3", "length_Å": 2.68, "direction": "along a", "saddle_above_the_lowest_form_eV": 2.03}, {"between": "Ru2 and Ru2", "length_Å": 2.77, "direction": "along a", "saddle_above_the_lowest_form_eV": 2.13}, {"between": "Ru2 and Ru3", "length_Å": 2.66, "saddle_above_the_lowest_form_eV": 2.16}, {"between": "Ru3 and Ru3", "length_Å": 2.76, "direction": "along a", "saddle_above_the_lowest_form_eV": 2.55}], "energy_above_the_lowest_form_eV": {"Ru2": 0.0, "Ru3": 0.14}, "neighbours_of_the_moving_atom": {"at_the_limiting_saddle": "7 Ru at 2.42 to 2.83 Å and 1 Mo at 2.52 Å", "nearest_other_atom_there": "Mo at 3.47 Å", "nearest_Ru_there_had_they_not_moved": "2.24 to 2.90 Å", "nearest_Ru_when_it_is_on_its_lattice_site": "10 at 2.64 to 2.77 Å"}, "size_correction_in_the_barrier_eV": 0.01, "by_the_learned_potential_alone": {"barrier_eV": 1.89, "energies_along_the_limiting_hop_without_size_correction_eV": [0.02, 0.61, 1.5, 1.89, 1.52, 0.62, 0.02], "limiting_hop_bows_by_Å": 0.2}}, "ground_state": {"method": "r²SCAN", "program": "dft", "energy_above_hull_meV_per_atom": 0, "magnetic_order": "none"}, "notes_on_the_results": {"notes": ["As the potential relaxes it, without DFT, the vacancy is lowest at Ru3. It is 0.02 eV higher at Ru2 and 0.55 eV higher at Ru1.", "On the potential's vacancy and saddle, r²SCAN found forces of 0.19 eV/Å (rms). Relaxing them in r²SCAN moved atoms by up to 0.05 Å. That took 1 step for the vacancy and 1 step for the saddle.", "Joining hops into one network in all three directions takes 2.16 eV, by a calculation that rests partly on structures which only the potential relaxed.", "In the supercell the potential has 1.88 eV for the saddle that limits its own easiest path, and on the same structures, with no atom moved, a second potential, PET-OMat, has 2.12 eV.", "The search follows a limited number of forms and hops, and can miss a lower path. Of 9 candidate hops, 7 were followed to a saddle."]}, "run_times": {"this_property": ["The learned potential PET-MAD, relaxations and nudged elastic bands for a vacancy's hops (47 atoms, at least 7 paths, minima and saddles relaxed again with 287 atoms): 3.0 min on 16 vCPUs (AMD EPYC).", "The learned potential PET-MAD, finite-difference Hessian to precondition DFT's steps, 7 runs (47 atoms): 30 to 54 s each on 4 vCPUs (AMD EPYC), summing to 4.6 min.", "r²SCAN single point, 19 runs (47 atoms, 5×5×5 k-mesh): 63 s to 3.3 min each on 16 vCPUs, summing to 33 min.", "Together these used 9.9 vCPU-hours."]}}